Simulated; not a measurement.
{"formula": "Ag3BO3", "space_group": "R-3c", "property": "point defect", "of": {"defect": "Ag vacancy"}, "method": {"name": "HSE06 supercell at one k-point, with the atoms held where r²SCAN left them after a search in PBEsol, and corrected for its size", "program": "VASP 6.6.1, with our DFT code for the band gap and the permittivities, and pydefect 0.10.1 for the correction", "known_error": "This sort of defect wasn't checked systematically, but donors' levels deeper than 0.1 eV were 0.3 eV from measured ones on average, and anion vacancies' 0.5 eV; it binds localised holes less deeply than our study in r²SCAN, by up to 2 eV in the widest gaps."}, "notes": ["Charges from +1 to −1 were calculated, in a supercell of 56 atoms whose images lie 9.9 Å apart. There, at one mean-value k-point, away from Γ, VASP relaxed eight defect structures with PBEsol, and then, with r²SCAN, the best at each charge that the defect held. A relaxation stops, often at its first step in the second functional, once it is predicted to gain under 4 meV more in the first or 8 meV in the second, and that gain is counted. One that runs out of steps may have up to 50 meV left. The size correction (after Kumagai and Oba) uses a static permittivity of 9.0 to 14.2 by axis.", "The remaining notes are on the crystal's structure and ground state.", "r²SCAN puts Cu's and Ag's filled d levels too high, so such a compound's gap is typically 0.8 to 1.5 eV too narrow, and can close."], "caution": "Some of these results are doubtful; see the notes after them.", "structure": {"cell": {"a": 9.93, "c": 13.399}, "sites": [["Ag", "36f", 0.0025, 0.4945, 0.1232], ["B", "12c", 0, 0, 0.1252], ["O", "36f", 0.0093, 0.143, 0.1247]], "relaxed_in": "r²SCAN", "starting_structure": "a measured one from the Crystallography Open Database"}, "values": {"host_band_gap_eV": 2.21, "stable_charges": [0, -1], "further_charges_may_be_stable": true, "transition_levels": [{"charges": "0/-1", "above_valence_band_eV": null, "below_conduction_band_eV": null}]}, "ground_state": {"method": "r²SCAN", "program": "our DFT code", "energy_above_hull_meV_per_atom": 0, "magnetic_order": "none"}, "notes_on_the_results": {"notes": ["VASP then ran HSE06 on two of the defect's structures and on the perfect cell, with the atoms held. Those are the states that were stable in r²SCAN or might become so, and the hybrid hasn't tested any other charge. The valence-band top is the perfect cell's highest level, moved by r²SCAN's step from its k-point to the true top, and the gap of 2.2 eV is HSE06's by our DFT code.", "As the Fermi level rises through the gap, the defect's charge goes from 0 to −1. (0/−1) isn't settled: at a charge of 0, the study in r²SCAN, with self-interaction taken out, traps its hole, and the hybrid binds it less than that study does, and by under 0.6 eV if at all, on a structure from that study. It isn't known whether the defect can turn positive.", "Counting from the valence-band top, the study from r²SCAN's energies, in the same gap, has (0/−1) at 0.81 eV. That study's energy at a charge of 0 isn't plain r²SCAN's, whose self-interaction tends to spread a carrier. The trapped hole's energy is taken from its orbital, as calculated in the same structure without that carrier.", "At a charge of −1, its 2 nearest O (at first 2.13 Å away) move about 0.2 Å outwards.", "With self-interaction taken out, the study in r²SCAN traps a hole 0.81 eV from the valence-band top, at a charge of 0. Methods can differ by half an eV or more on such a carrier, even on one structure.", "At a charge of +1 at least one starting structure didn't settle, or rearranged the whole cell, and is left out.", "These further numbers aren't settled. A state at a charge of 0 isn't counted, since a carrier is bound less than in r²SCAN with its self-interaction taken out. If it is counted, then by HSE06's own states, at 0 and −1, (0/−1) lies 0.49 eV above the valence-band top. The energy of so spread a hole depends on the cell. At its one k-point, the perfect crystal's highest filled level lies 0.03 eV below the valence-band top, and the hole gains up to 0.17 eV by exchange with itself.", "No starting structure put a second hole into the first one's distortion, so a state with two may lie lower than any here, which would deepen its level or add one."]}, "run_times": {"this_property": ["Our DFT code, r²SCAN single point (28 atoms, 32 k-points): 12 s on 4 vCPUs (AMD EPYC).", "Our DFT code, HSE06 single point with band energies (28 atoms, 50 k-points, bands at 2 k-points): 3.4 min on 16 vCPUs (AMD EPYC).", "Our DFT code, r²SCAN single point with band energies (28 atoms, 54 k-points, bands at 4 k-points): 17 s on 4 vCPUs (AMD EPYC).", "Our DFT code, r²SCAN DFPT Γ-point phonons, permittivity and Born charges with their ground state (28 atoms, 80 k-points, further k-points of its own for the field's response): 3.0 min on 16 vCPUs (AMD EPYC).", "pydefect, finite-size charge corrections, 13 runs: 2 to 4 s each on 4 vCPUs (AMD EPYC), summing to 38 s.", "Its runs, timed or not, include those on the perfect crystal, and the semilocal search for the defect's structures."]}}